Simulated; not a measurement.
{"formula": "HfAu2", "space_group": "I4/mmm", "property": "relaxed structure and ground state", "method": {"name": "r²SCAN", "program": "dft", "spin_orbit_shift_from": {"band gap": "r²SCAN+SOC", "formation energy": "r²SCAN+SOC"}, "in_general": "The crystal is relaxed with density functional theory in a plane-wave PAW code, using r²SCAN, a meta-GGA functional, with spin. DFT starts from a learned potential's guess (PET-MAD or PET-OMat) where that lies near the starting structure, and from the starting structure too where the guess goes far. A few collinear magnetic orders are tried wherever a moment survives, and the relaxation keeps the starting symmetry unless such an order lowers it. All this is at 0 K, for perfectly ordered crystals, without zero-point energy, spin–orbit coupling, a Hubbard U or long-range dispersion forces.", "caveats": ["In tests, the formation energies of hafnium's oxides and nitrides differed by up to 0.07 eV per atom between programs that used the same functional."]}, "caution": "Some of these results are doubtful; see the notes after them.", "values": {"volume_Å3_per_atom": 18.35, "density_g_per_cm3": 17.27, "formation_energy_eV_per_atom": -0.596, "cohesive_energy_eV_per_atom": 5.0, "band_gap_eV": 0.0, "formation_energy_with_spin_orbit_eV_per_atom": -0.631, "band_gap_with_spin_orbit_eV": 0.0, "magnetic_order": "ferromagnetic", "net_spin_moment_μB_per_formula_unit": 0.17, "largest_atomic_spin_moment_μB": 0.09}, "structure": {"cell": {"a": 3.553, "c": 8.723}, "sites": [["Hf", "2a", 0, 0, 0], ["Au", "4e", 0, 0, 0.3325]], "relaxed_in": "r²SCAN", "starting_structure": "a calculated one from the Materials Project", "before_relaxation": {"space_group": "I4/mmm", "cell": {"a": 3.546, "c": 8.713}, "sites": [["Hf", "2a", 0, 0, 0], ["Au", "4e", 0, 0, 0.3326]]}}, "notes_on_the_results": {"notes": ["Relaxed HfAu₂: space group I4/mmm, 3 atoms in the primitive cell, 18.35 Å³ per atom, 17.27 g/cm³", "Neighbours: Hf has 10 Au (2 at 2.90 and 8 at 2.91 Å) and 4 Hf at 3.55 Å. Au has 5 Au (4 at 2.90 and 1 at 2.92 Å) and 5 Hf (1 at 2.90 and 4 at 2.91 Å).", "Formation energy: −0.596 eV per atom, from hcp Hf (space group P6_3/mmc) and fcc Au (space group Fm-3m).", "Magnetism: undecided, since the lowest states are too close to rank with confidence. The results here are for one of them, which is ferromagnetic, with a net moment of 0.17 μB per formula unit (μ₀M = 0.036 T). The moments within atomic spheres, whose radii are about 0.4 of each atom's shortest bond and so grow with it, are Hf 0.09 μB. DFT often gives a metal weak moments that the real one lacks, so these may not be real.", "No state is clearly lower than this one, of those found from five collinear starts. On the structure relaxed from parallel spins, rougher runs with fewer k-points give the states these energies in meV per Hf: parallel, 0; no moments, +3.3. With each relaxed and with the full k-points, the best other state lies 3.9 meV per Hf higher. One rougher run, whose opposed spins are slight within the atomic spheres, ended 1.3 meV per Hf below parallel spins, and isn't counted among the other states.", "Band gap (r²SCAN): none, so it is a metal. The density of states at the Fermi level, averaged over about 0.1 eV, is 0.37 per eV per atom. Its spin polarisation is 27%, in favour of the majority spin.", "In r²SCAN it is a metal with spin–orbit coupling and without it. The coupling raises the density of states at the Fermi level by 0.01 per eV per atom, to 0.38.", "Spin moments in μB with the coupling (and without it, on the same k-mesh), started from the ground state's own along c: net 0.11 (0.17) per formula unit. Orbital moments aren't counted.", "In r²SCAN the coupling lowers the formation energy by 0.035 eV per atom, to −0.631."]}, "run_times": {"this_calculation": ["r²SCAN single point, 5 runs: from 3 s (3 atoms, 576 k-points, spin-polarised, light settings) to 9 s (6 atoms, 288 k-points, spin-polarised, light settings) on 4 vCPUs, summing to 27 s.", "r²SCAN single point, 2 runs (6 atoms, 288 k-points, spin-polarised, light settings): 7 to 12 s each on 16 vCPUs (AMD EPYC).", "r²SCAN relaxation (3 atoms, 864 k-points, spin-polarised, 5 steps): 5 s on 16 vCPUs (AMD EPYC).", "r²SCAN relaxation (3 atoms, 4,000 k-points, spin-polarised, 6 steps): 4 s on one H100 GPU.", "r²SCAN relaxation (3 atoms, 4,000 k-points, 6 steps): 23 s on 4 vCPUs (AMD EPYC).", "r²SCAN single point with band energies (3 atoms, 4,000 k-points, bands at 348 k-points, spin-polarised): 29 s on 16 vCPUs (Intel Xeon).", "r²SCAN single point with density of states (3 atoms, 3,087 k-points, spin-polarised): 6 s on 16 vCPUs (AMD EPYC).", "r²SCAN+SOC single point with density of states (3 atoms, 3,087 k-points): 29 s on 16 vCPUs (AMD EPYC).", "Together these used 27 vCPU-minutes and 4 s of an H100."]}}